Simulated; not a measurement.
{"formula": "VFe", "space_group": "Pm-3m", "property": "surface energy and work function", "of": {"face": "(1 1 0)", "termination": "VFe, with VFe at 2.08 Å beneath it as cut"}, "method": {"name": "r²SCAN on a slab", "program": "dft", "known_error": "In our r²SCAN tests on four faces of Fe and Ni, work functions were 0.25 to 1.0 eV too low, and Fe's mean surface energy matched measurement; other magnets' are untested."}, "notes": ["The slab was started in the crystal's magnetic order, and no other was tried at the face.", "The surface stress is rough: in our test on one face of a metal, it went from 0.8 to 1.9 N/m with the mesh and the thickness.", "The moments are sizes, for each element's outermost atoms, however deep those lie. Each is within a sphere whose radius is about 0.4 of its atom's shortest bond, so a change in that bond at the face changes the value by that alone.", "The cut breaks 32.8 V–Fe (2.54 Å), 16.4 Fe–Fe (2.94 Å) and 16.4 V–V (2.94 Å) bonds per nm², for the two new faces together.", "The slab is bare and stoichiometric. A learned potential (PET-OMat) chose its cut and starting positions, from which r²SCAN relaxed it. A reconstruction may have been missed, and no other thickness was tried.", "The remaining notes are on the crystal's structure and ground state.", "r²SCAN puts the magnetic metals Cr, Fe and Co too low in energy beside many of their compounds, so one that has been made can seem unstable, most of all where that element is among its competing phases.", "r²SCAN can give a metal moments that are too large, or that the real one lacks, and can choose the wrong order."], "caution": "The crystal's structure or ground state is in some doubt; see the notes after the results.", "values": {"surface_energy_J_per_m2": 2.41, "work_function_eV": 4.56, "tensile_surface_stress_averaged_over_directions_N_per_m": 0.8, "outer_atoms_move_out_from_slab_middle_A": {"V": -0.01, "Fe": -0.07}, "moment_within_spheres_of_topmost_atoms_μB": {"V": 2.02, "Fe": 2.66}, "their_moment_within_spheres_in_the_crystal_μB": {"V": 1.3, "Fe": 2.46}}, "structure": {"cell": {"a": 2.935}, "sites": [["V", "1a", 0, 0, 0], ["Fe", "1b", 0.5, 0.5, 0.5]], "relaxed_in": "r²SCAN", "starting_structure": "a measured one from the Crystallography Open Database", "slab": {"atoms": 14, "thickness_A": 14.5, "surface_cell": {"a": 2.94, "b": 4.15, "gamma": 90.0}}}, "ground_state": {"method": "r²SCAN", "program": "dft", "energy_above_hull_meV_per_atom": 55, "magnetic_order": "ferrimagnetic"}, "notes_on_the_results": {"notes": ["The remaining notes are on the crystal's structure and ground state.", "Learned potentials relaxed some other structures of this formula and put them higher, and DFT didn't calculate them, so one may still be lower."]}, "run_times": {"this_property": ["The learned potential PET-OMat, first guess at the structure, which DFT may not use (2 atoms): 8 s on 4 vCPUs (AMD EPYC).", "The learned potential PET-OMat, screening and relaxations of candidate slabs, 3 runs (at most 96 atoms): from 20 s (1 face) to 39 s (7 faces) on 16 vCPUs, summing to 86 s.", "r²SCAN relaxation in a fixed cell (14 atoms, 117 k-points, spin-polarised, cell with vacuum, 6 steps): 87 s on 4 vCPUs (AMD EPYC 9R45).", "r²SCAN relaxation in a fixed cell, 3 runs (spin-polarised, cell with vacuum): from 22 s (10 atoms, 169 k-points, 5 steps) to 2.2 min (28 atoms, 54 k-points, 6 steps) on 16 vCPUs (AMD EPYC), summing to 3.1 min.", "r²SCAN single point, 5 runs (spin-polarised): from 20 s (2 atoms, 8,303 k-points) to 2.7 min (14 atoms, 266 k-points, cell with vacuum) on 4 vCPUs, summing to 6.0 min.", "r²SCAN single point, 3 runs (spin-polarised, cell with vacuum): from 25 s (10 atoms, 361 k-points) to 1.7 min (28 atoms, 112 k-points) on 16 vCPUs (AMD EPYC), summing to 2.7 min.", "Together these used 2.4 vCPU-hours.", "These runs were for 4 cuts of its faces together."]}}